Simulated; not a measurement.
{"formula": "La4Y4Sc", "space_group": "I4/mmm", "property": "electric field gradients and quadrupole couplings", "method": {"name": "r²SCAN", "program": "dft", "known_error": "In our tests on 74 crystals, none a known magnet or with a U, 83 quadrupole couplings lay typically 10% from the measured ones, but small ones can be far off, and in four salts with nearly degenerate d orbitals Fe's Mössbauer splittings were mostly 1.6 to 3 times too large."}, "notes": ["The gradients are for atoms at rest. Vzz is the tensor's principal value of largest size. A coupling is the size of eQVzz/h, for the isotope's tabulated quadrupole moment Q (Stone, IAEA, INDC(NDS)-0833, 2021).", "The gradients are those of the magnetic state, whose order, uneven filling of the orbitals or slight distortion can give a site a gradient or an asymmetry that the structure's symmetry forbids. Where it makes a site's atoms differ, the largest is given. An NQR line leaves out the hyperfine field of that order, which would split it.", "The remaining notes are on the crystal's structure and ground state.", "r²SCAN can give a metal moments that are too large, or that the real one lacks, and can choose the wrong order."], "caution": "Some of these results are doubtful; see the notes after them.", "values": {"sites": {"La": {"Vzz_1e21_V_per_m2": 2.73, "asymmetry": 0.44, "isotope": "139La", "quadrupole_coupling_size_MHz": 13.6, "highest_NQR_line_MHz": 2.86}, "Y": {"Vzz_1e21_V_per_m2": -2.83, "asymmetry": 0.73}, "Sc": {"Vzz_1e21_V_per_m2": -1.68, "asymmetry": 0.0, "Vzz_axis": "along c", "isotope": "45Sc", "quadrupole_coupling_size_MHz": 8.93, "highest_NQR_line_MHz": 1.91}}}, "structure": {"cell": {"a": 10.979, "c": 5.151}, "sites": [["La", "8i", 0.3322, 0, 0], ["Y", "8h", 0.3394, 0.3394, 0], ["Sc", "2a", 0, 0, 0]], "relaxed_in": "r²SCAN", "starting_structure": "a calculated one from the Alexandria database"}, "ground_state": {"method": "r²SCAN", "program": "dft", "energy_above_hull_meV_per_atom": 62, "magnetic_order": "ferromagnetic"}, "notes_on_the_results": {"notes": ["At La and Y, a coarser mesh of k-points may change the gradient by up to a quarter, or by 0.04 × 10²¹ V/m² where it is small."]}, "run_times": {"this_property": ["r²SCAN single point with electric field gradients, 2 runs (9 atoms, spin-polarised): 53 s (648 k-points) and 93 s (1,296 k-points) on 16 vCPUs."]}}